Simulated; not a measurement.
{"formula": "CaBiNiO5", "space_group": "P2_1/c", "property": "refractive index and optical absorption", "method": {"name": "r²SCAN+U by independent particles, moved to HSE06's gap, without excitons, local fields, phonons or spin–orbit coupling", "program": "dft", "known_error": "We have no test on magnets, and in our tests on 54 other crystals with direct gaps over 1.2 eV, it missed the refractive index measured below the gap by 3% on average."}, "notes": ["The onsets share the error of HSE06's gap. In our tests on 44 magnetic insulators of 3d metals, HSE06 missed the measured gap, mostly an edge of absorption, by 0.7 eV on average, and was usually too wide.", "Coordinates of k are in the reciprocal axes of the conventional cell.", "The remaining notes are on the crystal's structure and ground state.", "In our tests on oxides, the gap in r²SCAN with a U missed measured ones by 0.5 eV on average, and was about as often too wide as too narrow.", "r²SCAN+U can choose the wrong magnetic order, or give one to a crystal that really has none."], "caution": "Some of these results are doubtful; see the notes after them.", "structure": {"cell": {"a": 5.838, "b": 10.392, "c": 8.296, "beta": 106.45}, "sites": [["Ca", "4e", 0.0258, 0.1005, 0.1802], ["Bi", "4e", 0.4948, 0.1012, 0.8452], ["Ni", "4e", 0.4038, 0.6161, 0.0673], ["O", "4e", 0.2286, 0.7228, 0.5236], ["O", "4e", 0.2424, 0.5243, 0.1885], ["O", "4e", 0.2821, 0.0448, 0.0116], ["O", "4e", 0.3494, 0.5466, 0.851], ["O", "4e", 0.3351, 0.2192, 0.3185]], "relaxed_in": "r²SCAN+U (U = 2.4 eV on Ni)", "starting_structure": "a calculated one from the Materials Project"}, "values": {"refractive_index_at_long_wavelengths": 2.06, "electronic_permittivity": 4.26, "refractive_index_at_589_nm": 2.19, "refractive_index_at_589_nm_by_polarisation": {"perpendicular to the bc plane": 2.09, "along c": 2.2, "along b": 2.29}, "birefringence_at_long_wavelengths": 0.156, "birefringence_at_589_nm": 0.202, "abbe_number": null, "onset_of_direct_absorption_at_1_per_μm_eV": 2.63, "onset_above_band_gap_eV": 0.19, "onset_of_direct_absorption_at_10_per_μm_eV": 3.16, "direct_absorption_at_589_nm_per_μm": 0, "efficiency_of_an_ideal_solar_cell_0.5_μm_thick_by_direct_absorption_percent": 9.6}, "ground_state": {"method": "r²SCAN+U", "program": "dft", "energy_above_hull_meV_per_atom": 156, "magnetic_order": "antiferromagnetic"}, "notes_on_the_results": {"notes": ["Every transition is moved up by 1.26 eV, which makes the least direct gap 2.49 eV, as in HSE06. The band gap in HSE06 is 2.44 eV, and without phonons nothing is absorbed between the two.", "The transition across r²SCAN+U's least direct gap, at the zone-boundary point k = (0, 0, 0.5), is forbidden or nearly so: its Kane energy 2|p|²/m is under 0.01 eV. No transition at that point up to 3.0 eV higher has a mean Kane energy of 1 eV.", "Some polarisation reaches 1 per μm at 2.56 eV, and at 2.83 eV all of them do, a spread of 0.27 eV. The first polarisation lies along b and the last at 7° from a, 90° apart. In between, the strongest absorption falls back to 1.9 per μm, at 2.76 eV.", "Up to 9 eV, the mean ε₂, smoothed by 0.1 eV, has a peak of 4.8 at 4.9 eV.", "The mean index rises by 0.1649 from 656 to 486 nm, for an Abbe number of 7.2, which doesn't count, since the crystal absorbs at or near those wavelengths.", "Sunlight (AM1.5G) offers 6.9 mA/cm² above the band gap of 2.44 eV, of which a film 500 nm thick on a mirror, with no reflection at its front, absorbs 4.9. With only the radiative loss of a perfect absorber with that gap, a film's efficiency would be 9.6%. That is as uncertain as the absorption near the edge.", "The shift exceeds the gap that it corrects, so the strength of the absorption near the edge is uncertain. Where that absorption is strong, the index is uncertain too, even at long wavelengths. In a magnet one shift for all transitions is crude, and those within an ion's own shell, which colour many such crystals, are missing. If p, d or f levels of Bi form a band edge, spin–orbit coupling mixes them, which can brighten a weak or forbidden transition, though not one that parity forbids, and can shrink the spread between polarisations."]}, "run_times": {"this_property": ["HSE06 single point with band energies (32 atoms, 20 k-points, bands at 6 k-points, spin-polarised): 1.7 min on 16 vCPUs (AMD EPYC).", "r²SCAN+U single point with independent-particle optics (32 atoms, 90 k-points, 287 bands, k·p interpolation between the k-points, spin-polarised): 3.5 min on 16 vCPUs (AMD EPYC).", "r²SCAN+U single point with independent-particle optics (32 atoms, 90 k-points, 1 k-point for the optics, 82 empty bands, spin-polarised): 2.6 min on 16 vCPUs (AMD EPYC).", "Together these used 2.1 vCPU-hours."]}}